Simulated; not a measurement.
{"formula": "Na2ZnSi3O8", "space_group": "P2_1", "property": "Pockels effect", "method": {"name": "r²SCAN perturbation theory for χ⁽²⁾, the Raman tensors, the Born charges and the vibrations at Γ, in a clamped cell at 0 K and at low optical frequency", "program": "The DFT code, with our own scripts for combining those by Veithen, Gonze and Ghosez's formula", "known_error": "In our tests on ten bulk crystals with gaps over 1.5 eV in r²SCAN, a main entry was typically 16% from the measured one and 0.6 to 1.3 times it, but three or four times off against films of AlN and GaN, and other entries were rougher."}, "notes": ["r is in Voigt's notation, with x along a, y along b and z normal to both. Symmetry gives the entries that aren't listed, and all change sign in the inverted crystal.", "Each largest value is over all polarisations of the light and directions of the field. The field's sense, which isn't given, is the one that makes r positive, and its parts' signs follow that.", "A field E changes the refractive index n by −n³rE/2.", "The electrons' and the ions' parts are given for the six largest entries only.", "r²SCAN can make the gap of an oxide of Zn far too narrow and the electrons' response too large, as in our tests it made ZnO's d₃₃ three times what Zu et al. (arXiv:2304.14532) measured.", "The remaining notes are on the crystal's structure and ground state.", "The gap in r²SCAN is typically 20 to 30% too narrow, by our tests."], "structure": {"cell": {"a": 6.39, "b": 8.585, "c": 6.645, "beta": 103.78}, "sites": [["Na", "2a", 0.0895, 0, 0.4703], ["Na", "2a", 0.3309, 0.4392, 0.2181], ["Zn", "2a", 0.4662, 0.6284, 0.6056], ["Si", "2a", 0.0898, 0.1351, 0.9877], ["Si", "2a", 0.2528, 0.8174, 0.8956], ["Si", "2a", 0.3512, 0.3004, 0.7329], ["O", "2a", 0.0788, 0.9603, 0.8857], ["O", "2a", 0.1311, 0.2592, 0.8143], ["O", "2a", 0.1579, 0.6646, 0.9921], ["O", "2a", 0.2499, 0.1509, 0.2082], ["O", "2a", 0.2852, 0.7932, 0.6677], ["O", "2a", 0.2918, 0.4407, 0.5695], ["O", "2a", 0.4348, 0.1433, 0.6493], ["O", "2a", 0.4785, 0.8652, 0.0553]], "relaxed_in": "r²SCAN", "starting_structure": "a measured one from the Crystallography Open Database"}, "values": {"largest_r_pm_per_V": 0.45, "largest_n3r_pm_per_V": 1.7, "largest_n3r_over_the_permittivity_along_the_field_pm_per_V": 0.25, "of_the_largest_r": {"light_polarised": "at θ = 43° from z and φ = 0° from x", "field": "along b", "electrons_part_pm_per_V": 0.13, "ions_part_pm_per_V": 0.32, "clamped_permittivity_along_the_field": 6.93, "vibrations_that_give_most": [{"frequency_cm-1": 351, "part_pm_per_V": 0.21, "kinetic_energy": "72% on O and 25% on Si"}]}, "r_pm_per_V": {"r32": -0.3, "r12": -0.28, "r61": -0.25, "r22": 0.16, "r52": -0.15, "r41": -0.15, "r63": 0.1, "r43": -0.06}, "electrons_parts_pm_per_V": {"r32": -0.1, "r12": -0.06, "r61": -0.05, "r22": 0.01, "r52": -0.05, "r41": -0.05}, "ions_parts_pm_per_V": {"r32": -0.2, "r12": -0.23, "r61": -0.19, "r22": 0.15, "r52": -0.11, "r41": -0.1}, "refractive_indices_for_light_polarised": {"at θ = 38° from z and φ = 0° from x": 1.561, "along b": 1.577, "at θ = 52° from z and φ = 180° from x": 1.585}}, "ground_state": {"method": "r²SCAN", "program": "dft", "energy_above_hull_meV_per_atom": 0, "magnetic_order": "none"}, "notes_on_the_results": {"notes": ["The electrons' response keeps r²SCAN's own gap, which is about 4.7 eV on its k-mesh, though a mesh can miss the band edges. The cell is clamped, as above its acoustic resonances, so the part that a piezoelectric strain adds is left out.", "The product n³r is largest for about the same light and field as r.", "The ratio of n³r to the clamped permittivity along the field is largest for about the same light and field as r."]}, "run_times": {"this_property": ["r²SCAN DFPT Raman tensors and χ⁽²⁾ with their ground state (28 atoms, 18 k-points, 48-point k-mesh for the density and further k-points of its own for the field's response): 2.9 min on 16 vCPUs (Intel Xeon).", "r²SCAN DFPT Γ-point phonons, permittivity and Born charges with their ground state (28 atoms, 36 k-points, further k-points of its own for the field's response): 51 s on 16 vCPUs (AMD EPYC).", "Together these used 59 vCPU-minutes."]}}